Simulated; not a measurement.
{"formula": "CoRhIr2", "space_group": "I-4m2", "property": "altermagnetism and spin splitting", "method": {"name": "r²SCAN", "program": "dft", "known_error": "Its classing of a given order agreed with a second analysis for all 137 antiferromagnets in our tests, so it is as sure as the calculated order and structure."}, "notes": ["The values leave out spin–orbit coupling.", "The remaining notes are on the crystal's structure and ground state.", "r²SCAN puts the magnetic metals Cr, Fe and Co too low in energy beside many of their compounds, so one that has been made can seem unstable, most of all where that element is among its competing phases.", "r²SCAN can give a metal moments that are too large, or that the real one lacks, and can choose the wrong order."], "caution": "The crystal's structure or ground state is in some doubt; see the notes after the results.", "values": {"is_altermagnet": false, "largest_spin_moment_within_a_sphere_μB": 2.06}, "structure": {"cell": {"a": 3.782, "c": 7.491}, "sites": [["Co", "2a", 0, 0, 0], ["Rh", "2c", 0, 0.5, 0.25], ["Ir", "2b", 0, 0, 0.5], ["Ir", "2d", 0, 0.5, 0.75]], "relaxed_in": "r²SCAN", "starting_structure": "a calculated one from the Alexandria database"}, "ground_state": {"method": "r²SCAN", "program": "dft", "energy_above_hull_meV_per_atom": 22, "magnetic_order": "antiferromagnetic", "kind_of_order_is_decided_in_this_method": false}, "notes_on_the_results": {"notes": ["In the calculated order, spins are opposed in 1/4 of the Co–Co pairs at 3.78 Å and in 1/4 at 4.60 Å. The real crystal's pattern can be another.", "It isn't an altermagnet, since a translation takes one spin's atoms to the other's, which makes the two spins' bands the same at every k-point. None of the orders that were searched is one.", "The remaining notes are on the crystal's structure and ground state.", "The magnetic order is undecided, since the lowest states are too close to rank with confidence.", "In its magnetic order, a distortion shifts atoms by up to 0.02 Å, which is averaged out in the structure that is given."]}}